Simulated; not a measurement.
{"material": "amorphous SiO₂/largely crystalline HfO₂ with an oxide layer of 75% Ti and 25% Tc", "family": "dipole layers between amorphous silica and largely crystalline hafnia", "design": {"dopant": "Tc", "codopant": "Ti", "share": 75}, "added_cations_1e14_per_cm2": {"Tc": 1.81, "Ti": 5.44}, "method": "Learned potentials made this structure. NEP89 quenched the two films, and PET-MAD relaxed them, and then, with every mass set to 25 u, melted the middle of the stack at 5000 K, held it at 3200 K for 4.5 ps, cooled it to 1400 K in 9 ps and then to 100 K, and relaxed it. r²SCAN at 500 eV (PAW, Γ point, dipole correction) then relaxed it for up to 12 steps, towards 0.12 eV/Å. Atoms tagged 0 stayed where the potentials put them, and those tagged 2 moved as one body. The undoped stacks' and crystalline oxides' values were calculated beforehand in the DFT code, with the same PAW files. A threshold shift is the vacuum step of a blank, which is the same stack with a layer of HfO₂, less this stack's. In trials with Tc alone, no chain of bonds joined the silica to the hafnia in 8 of 11 cells. The shift of such a cell is that of two separate faces with the oxide between them, and not of a bonded gate stack.", "check_against_measurements": "This method missed its check: for six elements, differences between mean shifts were 0.32 V off, where 0.25 was allowed and predicting no change gives 0.44. That supports a large change's direction, and not its size. The other quantities are unchecked. No measured shift was compared for Tc. Measured with Ti alone, in other stacks: about +0.25 V for 1 nm of its oxide (Maeng et al., Applied Physics Letters 96, 082905, 2010).", "limits": "There is no silicon channel, gate metal or fixed charge, and the layer was put at the interface by hand. The potentials have no explicit long-range electrostatics. PET-MAD's energies favour large dipoles more than r²SCAN's do, so it probably exaggerates differences between layers. The slab's free faces can set its gap. The melt's height is fixed by an assumed volume for each oxide, which the added thickness mostly repeats.", "note": "This is one small glass. Its step scatters from glass to glass by 0.6 to 1.2 V, depending on the layer, so only the mean of many is a prediction. A state's shares are as the DFT code divides it among the atoms, and another division would give other shares.", "zero_of_the_shifts": "The blank only adds HfO₂ to HfO₂, which should shift nothing, yet its vacuum step lies 0.26 ± 0.05 V from that of the stack with no layer, for an unknown cause. So the zero of these shifts is unsure by about that much, and those from the blank were mostly more negative than the measured ones.", "threshold_shift_of_all_cells_V": {"mean": -0.349, "standard_error": 0.079, "cells": 114, "mean_from_the_stack_with_no_layer": -0.101}, "r2SCAN": {"vacuum_step_hafnia_less_silica_eV": -2.138, "slab_gap_eV": 2.589, "highest_filled_state_shares": {"O": 0.95, "Si": 0.01, "Hf": 0.02, "Ti": 0.02, "Tc": 0.0}, "lowest_empty_state_shares": {"O": 0.47, "Si": 0.0, "Hf": 0.02, "Ti": 0.04, "Tc": 0.47}, "threshold_shift_V": 1.222, "largest_force_left_eV_per_angstrom": 0.098, "dopants": {"Tc": {"effective_coordination_number": 3.78, "oxygen_bond_angstrom": 1.719, "share_of_its_oxygens_on_Si": 0.0, "share_of_its_oxygens_on_Hf": 0.25}, "Ti": {"effective_coordination_number": 4.46, "oxygen_bond_angstrom": 1.876, "share_of_its_oxygens_on_Si": 0.18, "share_of_its_oxygens_on_Hf": 0.55}}, "Si_O_Si_bridges": 46, "oxygens_on_one_Si": 4, "O_O_bonds": 0}, "structure_from_the_learned_potentials": {"cell_angstrom": [10.5, 10.5, 30.0], "elements": "O O O O O O O O O O Si O O Si O Si O Si Si Si O O Si O Si Si O O O O O O O O O Si Si Si Si O O O O Si Si Si Si O O O O O O Si O Si Si Si O Si Si O O O Si O O O O O O O O O Hf O O Hf O O O O Hf Hf O Hf Hf O O O O O O O Hf Hf Hf O O O Hf O O O O Hf O O O O O Hf Hf O O O O Hf O O O Hf Hf O O Hf Hf O O O Hf O Hf O O Hf Hf O Hf O Hf O O O O Ti O O O O O O O Ti O O Tc Ti O O Ti O O O Tc Ti O O O Ti O", "tags": "111111010110011001101100110001111110100000001100101011010100010101000000212212122222111121121111122112211112221212222211212122112222211111212211111111111111111111111111111", "positions_angstrom": [[1.782, 5.64, 12.155], [4.104, 6.725, 12.819], [9.367, 9.802, 10.722], [1.257, 0.43, 10.037], [9.878, 5.249, 11.186], [9.941, 0.778, 13.024], [4.453, 9.65, 6.822], [5.623, 1.741, 15.203], [8.537, 1.467, 6.373], [8.427, 7.286, 10.587], [3.382, 5.524, 11.981], [7.376, 3.233, 5.06], [0.946, 4.693, 7.062], [3.329, 2.437, 12.443], [5.699, 0.13, 10.635], [6.876, 3.673, 8.984], [5.668, 2.308, 6.585], [5.629, 0.286, 12.252], [1.504, 2.024, 10.282], [7.638, 4.477, 6.101], [7.54, 4.746, 10.014], [6.974, 2.124, 9.478], [7.037, 1.801, 5.845], [3.736, 7.984, 8.881], [0.35, 2.128, 12.932], [10.364, 10.261, 9.562], [4.227, 7.091, 6.474], [0.634, 2.072, 6.653], [2.06, 8.692, 6.955], [0.102, 7.658, 11.942], [4.644, 0.133, 19.322], [3.854, 5.762, 10.411], [7.139, 0.675, 12.728], [0.385, 2.525, 11.345], [0.383, 9.046, 15.586], [10.15, 5.696, 7.086], [9.213, 8.392, 11.527], [1.544, 3.213, 7.391], [5.978, 0.838, 9.232], [6.539, 0.26, 5.468], [0.088, 8.867, 8.788], [5.784, 6.479, 8.451], [7.687, 3.846, 7.599], [4.573, 2.698, 7.711], [5.345, 7.752, 12.493], [4.74, 6.932, 9.658], [0.469, 8.68, 7.206], [9.09, 5.178, 5.96], [5.573, 7.621, 10.871], [5.279, 3.87, 8.626], [5.095, 9.342, 12.791], [10.352, 9.984, 6.43], [2.978, 2.187, 10.891], [8.515, 0.055, 13.371], [9.738, 0.863, 8.56], [0.238, 6.068, 12.315], [5.798, 6.813, 6.843], [8.829, 5.77, 10.066], [4.536, 1.378, 8.667], [9.944, 0.983, 6.96], [3.575, 8.362, 7.292], [4.115, 2.824, 18.858], [6.461, 5.6, 6.014], [1.975, 2.046, 13.312], [6.073, 9.755, 6.685], [5.162, 7.568, 15.715], [9.519, 5.755, 8.579], [6.605, 8.215, 6.533], [3.15, 3.108, 7.05], [6.627, 10.364, 8.101], [1.504, 2.949, 8.979], [10.481, 7.232, 6.688], [4.679, 1.271, 23.122], [8.561, 8.988, 12.892], [1.177, 7.992, 24.512], [1.174, 9.246, 22.929], [3.001, 7.857, 21.134], [6.425, 5.407, 23.412], [2.872, 5.062, 21.32], [1.179, 6.52, 23.124], [6.425, 4.033, 24.882], [8.173, 9.248, 22.929], [9.926, 5.409, 23.412], [4.678, 2.74, 24.514], [6.666, 5.201, 21.149], [1.086, 3.665, 20.812], [1.206, 8.973, 20.842], [8.409, 2.251, 18.947], [8.176, 6.523, 23.122], [8.178, 10.18, 19.472], [2.938, 10.406, 21.277], [1.179, 3.995, 22.932], [9.689, 0.314, 17.515], [6.384, 10.376, 21.235], [2.855, 1.198, 19.609], [10.022, 6.384, 19.482], [4.634, 9.147, 20.808], [2.928, 1.593, 24.94], [2.926, 4.034, 24.89], [8.019, 2.968, 15.572], [8.152, 8.821, 20.886], [9.922, 1.594, 24.939], [2.928, 6.844, 24.94], [9.871, 5.116, 21.223], [4.961, 4.307, 15.626], [6.581, 0.924, 19.317], [9.861, 2.536, 21.0], [6.426, 9.284, 24.887], [8.177, 1.276, 23.113], [4.676, 6.523, 23.12], [4.618, 7.794, 19.156], [9.924, 0.158, 23.413], [4.804, 4.399, 17.692], [6.425, 6.842, 24.939], [9.926, 6.844, 24.938], [4.682, 9.247, 22.927], [4.673, 3.995, 22.931], [2.926, 0.158, 23.412], [2.915, 2.53, 21.126], [1.148, 2.291, 19.228], [1.175, 1.271, 23.129], [2.835, 6.35, 19.742], [4.678, 7.992, 24.512], [9.932, 7.807, 20.986], [2.927, 9.285, 24.881], [8.176, 2.742, 24.508], [4.619, 3.638, 20.868], [4.718, 5.211, 19.65], [8.176, 4.0, 22.926], [6.431, 1.591, 24.937], [8.175, 7.992, 24.513], [9.925, 4.036, 24.883], [6.429, 0.155, 23.411], [5.956, 6.187, 17.779], [6.568, 3.497, 17.55], [10.055, 0.919, 19.414], [8.236, 3.71, 20.747], [6.788, 0.407, 17.401], [1.176, 2.744, 24.516], [9.844, 4.262, 16.614], [2.927, 5.406, 23.417], [9.921, 9.285, 24.884], [1.185, 5.074, 19.386], [7.652, 5.417, 15.227], [3.745, 4.024, 12.553], [4.389, 7.391, 17.286], [4.585, 1.447, 12.736], [10.099, 5.821, 13.794], [8.047, 7.246, 19.425], [8.596, 4.773, 18.985], [8.322, 0.194, 14.956], [1.344, 10.292, 19.301], [10.466, 6.973, 17.347], [8.4, 3.539, 17.571], [10.119, 3.214, 13.858], [7.886, 8.3, 16.183], [6.304, 3.249, 15.037], [8.241, 10.115, 16.643], [6.273, 7.848, 21.042], [6.449, 3.525, 13.402], [9.347, 4.518, 14.888], [3.323, 5.906, 17.603], [6.582, 7.302, 13.437], [10.018, 10.328, 21.23], [1.174, 7.79, 16.358], [6.915, 7.114, 15.232], [1.697, 6.743, 15.168], [6.383, 2.621, 20.59], [1.252, 7.556, 19.378], [6.345, 6.521, 19.717], [2.694, 8.428, 17.089]]}, "structure_after_r2SCAN": {"cell_angstrom": [10.5, 10.5, 30.0], "elements": "O O O O O O O O O O Si O O Si O Si O Si Si Si O O Si O Si Si O O O O O O O O O Si Si Si Si O O O O Si Si Si Si O O O O O O Si O Si Si Si O Si Si O O O Si O O O O O O O O O Hf O O Hf O O O O Hf Hf O Hf Hf O O O O O O O Hf Hf Hf O O O Hf O O O O Hf O O O O O Hf Hf O O O O Hf O O O Hf Hf O O Hf Hf O O O Hf O Hf O O Hf Hf O Hf O Hf O O O O Ti O O O O O O O Ti O O Tc Ti O O Ti O O O Tc Ti O O O Ti O", "tags": "111111010110011001101100110001111110100000001100101011010100010101000000212212122222111121121111122112211112221212222211212122112222211111212211111111111111111111111111111", "positions_angstrom": [[1.84, 5.6, 12.151], [4.174, 6.693, 12.803], [9.416, 9.801, 10.737], [1.297, 0.416, 10.0], [9.912, 5.227, 11.174], [10.043, 0.755, 13.016], [4.453, 9.65, 6.822], [5.973, 1.576, 15.189], [8.537, 1.467, 6.373], [8.462, 7.271, 10.587], [3.441, 5.491, 11.966], [7.376, 3.233, 5.06], [0.946, 4.693, 7.062], [3.438, 2.395, 12.402], [5.747, 0.104, 10.635], [6.876, 3.673, 8.984], [5.668, 2.308, 6.585], [5.726, 0.238, 12.249], [1.576, 2.0, 10.258], [7.638, 4.477, 6.101], [7.55, 4.738, 10.021], [6.971, 2.125, 9.48], [7.037, 1.801, 5.845], [3.736, 7.984, 8.881], [0.49, 2.072, 12.906], [10.385, 10.266, 9.552], [4.227, 7.091, 6.474], [0.634, 2.072, 6.653], [2.06, 8.692, 6.955], [0.187, 7.632, 11.868], [4.991, -0.134, 19.295], [3.881, 5.749, 10.397], [7.246, 0.607, 12.72], [0.48, 2.502, 11.339], [0.755, 8.668, 15.306], [10.15, 5.696, 7.086], [9.284, 8.364, 11.496], [1.544, 3.213, 7.391], [5.978, 0.838, 9.232], [6.539, 0.26, 5.468], [0.088, 8.867, 8.788], [5.784, 6.479, 8.451], [7.687, 3.846, 7.599], [4.573, 2.698, 7.711], [5.417, 7.708, 12.446], [4.74, 6.93, 9.64], [0.469, 8.68, 7.206], [9.09, 5.178, 5.96], [5.586, 7.634, 10.828], [5.279, 3.87, 8.626], [5.219, 9.291, 12.818], [10.352, 9.984, 6.43], [3.059, 2.146, 10.856], [8.632, -0.001, 13.343], [9.738, 0.863, 8.56], [0.301, 6.051, 12.272], [5.798, 6.813, 6.843], [8.845, 5.751, 10.065], [4.536, 1.378, 8.667], [9.944, 0.983, 6.96], [3.575, 8.362, 7.292], [4.421, 2.556, 18.809], [6.461, 5.6, 6.014], [2.103, 1.96, 13.275], [6.073, 9.755, 6.685], [5.477, 7.353, 15.663], [9.519, 5.755, 8.579], [6.605, 8.215, 6.533], [3.15, 3.108, 7.05], [6.627, 10.364, 8.101], [1.504, 2.949, 8.979], [10.481, 7.232, 6.688], [5.031, 0.927, 23.061], [8.675, 8.926, 12.898], [1.529, 7.648, 24.45], [1.526, 8.902, 22.867], [3.354, 7.538, 21.094], [6.778, 5.063, 23.35], [3.21, 4.726, 21.252], [1.531, 6.176, 23.063], [6.777, 3.689, 24.82], [8.525, 8.904, 22.868], [10.278, 5.065, 23.35], [5.03, 2.396, 24.452], [7.025, 4.894, 21.106], [1.421, 3.352, 20.739], [1.545, 8.667, 20.78], [8.73, 1.982, 18.846], [8.528, 6.179, 23.06], [8.539, 9.902, 19.429], [3.268, 10.083, 21.213], [1.532, 3.651, 22.87], [10.012, 0.014, 17.423], [6.741, 10.046, 21.179], [3.188, 0.894, 19.544], [10.358, 6.093, 19.418], [4.97, 8.841, 20.746], [3.28, 1.249, 24.878], [3.278, 3.69, 24.829], [8.345, 2.831, 15.518], [8.494, 8.517, 20.82], [10.274, 1.25, 24.878], [3.28, 6.5, 24.878], [10.222, 4.795, 21.163], [5.168, 4.087, 15.597], [6.935, 0.625, 19.276], [10.192, 2.217, 20.911], [6.778, 8.94, 24.826], [8.529, 0.932, 23.052], [5.029, 6.179, 23.059], [4.913, 7.548, 19.084], [10.276, -0.186, 23.351], [5.084, 4.128, 17.644], [6.777, 6.498, 24.877], [10.278, 6.5, 24.876], [5.034, 8.903, 22.865], [5.026, 3.651, 22.869], [3.278, -0.186, 23.35], [3.252, 2.198, 21.075], [1.487, 1.996, 19.156], [1.528, 0.927, 23.067], [3.177, 6.053, 19.693], [5.03, 7.648, 24.45], [10.27, 7.491, 20.926], [3.279, 8.941, 24.819], [8.528, 2.398, 24.446], [4.941, 3.328, 20.804], [5.068, 4.927, 19.62], [8.528, 3.656, 22.864], [6.783, 1.247, 24.875], [8.528, 7.648, 24.451], [10.277, 3.692, 24.822], [6.781, -0.189, 23.35], [6.248, 5.922, 17.745], [6.866, 3.282, 17.447], [10.391, 0.614, 19.323], [8.573, 3.402, 20.68], [7.079, 0.105, 17.374], [1.528, 2.4, 24.454], [10.065, 4.228, 16.585], [3.279, 5.062, 23.355], [10.273, 8.941, 24.823], [1.517, 4.774, 19.322], [7.779, 5.232, 15.126], [3.827, 3.988, 12.516], [4.72, 7.116, 17.242], [4.697, 1.418, 12.731], [10.173, 5.851, 13.769], [8.385, 6.981, 19.354], [8.876, 4.51, 18.96], [8.493, 0.105, 14.939], [1.676, 9.991, 19.237], [10.737, 6.836, 17.325], [8.704, 3.315, 17.486], [10.348, 3.208, 13.837], [8.189, 8.097, 16.017], [6.591, 3.113, 15.019], [8.527, 9.874, 16.56], [6.602, 7.531, 20.969], [6.694, 3.39, 13.381], [9.547, 4.472, 14.85], [3.641, 5.64, 17.581], [6.707, 7.178, 13.273], [10.363, 10.007, 21.166], [1.468, 7.468, 16.231], [7.173, 6.977, 15.029], [1.958, 6.234, 15.214], [6.72, 2.323, 20.529], [1.601, 7.248, 19.34], [6.706, 6.206, 19.658], [2.968, 8.115, 16.966]]}, "run_times": ["melt and quench of 2 cells with the learned potential PET-MAD, 64 runs (171 atoms): 2,274 to 5,690 s each on 4 vCPUs (AMD EPYC, Intel Xeon).", "r²SCAN relaxation, 128 runs (171 atoms): 137 to 883 s each on 16 vCPUs (AMD EPYC, Intel Xeon).", "HSE06 single point, 3 runs (171 atoms): 1,009 to 1,162 s each on 16 vCPUs (AMD EPYC)."]}